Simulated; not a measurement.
{"formula": "SbP5", "space_group": "Cm", "property": "relaxed structure and formation energy", "method": {"name": "r²SCAN+rVV10", "program": "dft", "known_error": "On layered crystals in our tests, it missed measured formation enthalpies by 0.08 eV per atom and volumes by 1.9% on average. Its competing phases and elements may have used one too. Put on one zero, their energies agreed within 0.13 meV per atom in nine of ten, but about one magnetic run in fifty ended in another state."}, "notes": ["The values with spin–orbit coupling rest on a further run, with no atom moved. All the others leave it out.", "The hull is built from a list of measured and predicted phases of these elements, in the same method. Most of those were relaxed by a learned potential and then loosely by DFT, which in a few left the potential's cell as it was.", "A label such as P1 counts that element's sites, in the structure's order.", "Our list of phases has no other structure of this formula, so none was compared.", "Without spin–orbit coupling, a narrow gap in r²SCAN+rVV10 of a compound of Sb, Te, Hg or Tl can be too wide as well as too narrow."], "caution": "Some of these results are doubtful; see the notes after them.", "values": {"formation_energy_eV_per_atom": 0.1, "energy_above_hull_meV_per_atom": 100, "cohesive_energy_eV_per_atom": 3.32, "band_gap_eV": 0.67, "gap_is_direct": false, "least_direct_gap_eV": 0.88, "density_g_per_cm3": 3.29, "volume_Å3_per_atom": 23.28, "magnetic_order": "none", "formation_energy_with_spin_orbit_eV_per_atom": 0.101, "band_gap_with_spin_orbit_eV": 0.66, "least_direct_gap_with_spin_orbit_eV": 0.88, "dimensions_of_bonding": 2, "is_polar": true, "nearest_neighbours_Å": {"P–P": 2.22, "Sb–P": 2.54}, "neighbours": {"Sb": "3 P (2 at 2.54 and 1 at 2.62 Å) [SbP₃ trigonal pyramid]", "P1": "2 P at 2.25 Å (99° apart) and 1 Sb at 2.62 Å", "P2": "3 P (1 at 2.23 and 2 at 2.24 Å)", "P3": "1 P at 2.23 Å and 2 Sb at 2.54 Å", "P4": "3 P (1 at 2.22 and 2 at 2.25 Å)", "P5": "3 P (1 at 2.22 and 2 at 2.24 Å)"}, "shortest_distances_of_other_pairs_Å": {"Sb–Sb": 3.42}, "lowest_mixture_of_other_formulas": [{"formula": "P", "share_of_atoms": 0.833}, {"formula": "Sb", "share_of_atoms": 0.167}], "energy_above_that_mixture_meV_per_atom": 100}, "structure": {"cell": {"a": 14.8, "b": 3.424, "c": 6.006, "beta": 113.41}, "sites": [["Sb", "2a", 0, 0, 0], ["P", "2a", 0.0287, 0, 0.5974], ["P", "2a", 0.32, 0, 0.1158], ["P", "2a", 0.3652, 0, 0.8025], ["P", "2a", 0.633, 0, 0.6382], ["P", "2a", 0.7139, 0, 0.0394]], "relaxed_in": "r²SCAN+rVV10", "before_relaxation": {"source": "a calculated one from the Alexandria database", "space_group": "Cm", "cell": {"a": 14.907, "b": 3.437, "c": 7.096, "beta": 115.77}, "sites": [["Sb", "2a", 0, 0, 0], ["P", "2a", 0.021, 0, 0.6513], ["P", "2a", 0.3247, 0, 0.089], ["P", "2a", 0.3621, 0, 0.8163], ["P", "2a", 0.6251, 0, 0.6818], ["P", "2a", 0.7169, 0, 0.0269]]}}, "notes_on_the_results": {"notes": ["DFT reaches this structure both by itself and after a learned potential has taken the relaxation's first steps. No distortion of lower symmetry was looked for, except any that an order of spins or orbitals brings, so the crystal may be unstable against one.", "With a gap as narrow as this crystal's, r²SCAN+rVV10 can put the wrong valley lowest, as it does in Ge.", "Through its 3 P, Sb shares corners with 2 Sb (Sb–P–Sb 85°).", "The strongest bonds, judged by their lengths, form layers, and the shortest contact between those is Sb–P at 3.44 Å.", "The formation energy is relative to rhombohedral Sb and black P (measured enthalpies usually start from red P or else from white P, which lies higher).", "No moments survive from a start with parallel spins.", "The band gap is indirect, from a point near k = (0, 0.08, 0.5) to the zone-boundary point k = (1, 0, −0.5). The least direct gap lies at the zone-boundary point k = (1, 0, −0.5). Here k is in the reciprocal axes of the conventional cell."]}, "run_times": {"relaxation_and_ground_state": ["The learned potential PET-MAD, first guess at the structure, which DFT may not use (6 atoms): 16 s on 4 vCPUs (AMD EPYC).", "r²SCAN+rVV10 single point, 3 runs (6 atoms): from 8 s (80 k-points) to 12 s (64 k-points, spin-polarised) on 4 vCPUs (AMD EPYC), summing to 30 s.", "r²SCAN+rVV10 relaxation, 3 runs (6 atoms): from 13 s (64 k-points, 5 steps) to 15 s (40 k-points, 10 steps) on 4 vCPUs (AMD EPYC), summing to 43 s.", "r²SCAN+rVV10 relaxation, 2 runs (6 atoms): 10 s (135 k-points, 9 steps) and 18 s (288 k-points, 8 steps) on 16 vCPUs (AMD EPYC).", "r²SCAN+rVV10 single point with band energies (6 atoms, 200 k-points, bands at 241 k-points): 12 s on 16 vCPUs (AMD EPYC).", "r²SCAN+rVV10 single point with band energies (6 atoms, 200 k-points, bands at 55 k-points): 12 s on 4 vCPUs (AMD EPYC).", "r²SCAN+rVV10+SOC single point with band energies (6 atoms, 80 k-points, bands at 13 k-points): 8 s on 16 vCPUs (AMD EPYC).", "Together these used 20 vCPU-minutes."]}}